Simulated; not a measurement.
{"property": "core-level binding energies and their shifts (XPS)", "surface": "bare Si(100), with buckled dimers (p(2×2))", "species": "What this step leaves on the surface.", "step": "Dissociative adsorption, on bare Si(100), with buckled dimers (p(2×2)): SiMe₃(NMe₂) dissociates at its bond to NMe₂", "equation": "SiMe₃(NMe₂) → SiMe₃* + NMe₂*", "notation": "A star marks what is bound to the surface. Me is methyl and NMe₂ is dimethylamido.", "molecules": ["SiMe₃(NMe₂), (dimethylamino)trimethylsilane (DMATMS)"], "structure_from": "r²SCAN+rVV10 in our DFT code relaxed it, after a search with a learned potential. In that functional the step's energy is -2.53 eV, where a negative one is downhill. That doesn't show that the step occurs, and the product may have lower forms.", "series": ["Core levels after a step on several surfaces: SiMe₃(NMe₂) dissociates at its bond to NMe₂, changing the surface", "Core levels after a step on bare Si(100), with buckled dimers (p(2×2)): SiMe₃L dissociates at its bond to L, changing the ligand L", "Core levels after a step on bare Si(100), with buckled dimers (p(2×2)): a precursor of Si dissociates at its bond to NMe₂, changing the rest of the precursor"], "slab": "The slab was cut from the bulk crystal, with 7 atomic layers and an H-capped back. The lowest 2 layers and their H are held. Here its cell has 57 Si, 31 H, 5 C and N in all, on 1.18 nm², which makes 0.85 of the added species per nm². The p(2×2) buckling stands in for the real face's closely related c(4×2).", "definition": "A binding energy is the energy that takes one electron out of that atom's core shell, with the other electrons relaxed and the nuclei held, as in the main line of an X-ray photoelectron spectrum (XPS). It counts from the clean face's vacuum level, with the substrate's own lines held where they are on the clean face, as spectra are aligned in practice. A measured spectrum counts from the sample's Fermi level, and so lies several eV lower, so it's the distances between the lines here, the substrate's included, that compare with one. A shift is this line less the other, so that a positive one is a higher binding energy. Its initial-state part is the change in the depth of the shell's Kohn–Sham level without a hole, and its final-state part is the rest, which is negative where the hole is better screened. Satellites, multiplets and vibrations are left out.", "method": "Plane-wave PAW DFT in VASP 6.6.1, in r²SCAN, HSE06 and PBEsol, all on that one structure, with a cutoff of 450 eV, real-space projectors, Gaussian smearing of 0.05 eV, a shifted 2×2 mesh, and the Coulomb kernel cut off across the vacuum. The PAW files are Si_GW, H, C and N_GW. Each energy is the difference of two self-consistent total energies, with and without the hole (ΔSCF). The hole is spherical and has no spin, and the rest of the core is frozen. The runs have no spin. The electron leaves the slab. Our own classical correction turns the thin slab, with a hole in every cell, into a thick solid with one hole. It treats the hole as a charge in a layered dielectric (after Komsa and Pasquarello, Phys. Rev. Lett. 110, 095505, 2013), whose permittivity is the slab's own answer to a field in r²SCAN. With a hole the bands' fillings are held, with few or no empty bands, so VASP's warnings of too few bands and of their order are expected. The energy is minimised until a step gains under 3 meV, or for at most 16 steps (twice, if those still gain over 30), in PBEsol from the ground state's orbitals, and then in each other functional from the last one's. That aims at the state which grows out of the ground state, though where the hole pulls an empty level down, electrons can drift into it. HSE06 took one point of that mesh, plus r²SCAN's change from there to the whole mesh. Charges are Bader's, from critic2, and count the hole's own. They're only a rough guide to a shift, since a hole makes its atom's basin swell, and the border between two atoms of one element moves easily. So a species' gain of Bader electrons overstates what the hole draws from the slab, most of all where its atom is bonded to the surface. A bond here is a distance within about 0.4 Å of the sum of two covalent radii. For H that is 0.3 Å, so a line's fragment may be named without an H that bridges to the surface.", "scale": "The calculation gives only differences, so each functional is made to match one measured line of each element, which no shift depends on: Si 2p3/2 at 107.1 eV in SiH4 gas (our estimate from the 107.3 eV that Ozaki et al., 2016 give for Si 2p, which we take for the doublet's centre); N 1s at 405.52 eV in NH3 gas (as given by Jana and Herbert, 2023); C 1s at 290.84 eV in CH4 gas (as given by Wang and Chong, 2025).", "known_errors": "Our lab check was on bare and ended faces of Si, Ge, diamond and SiC, small organic molecules on Si and Ge, and bare III–V faces. r²SCAN missed 31 measured shifts between two lines of one element in one sample by 0.12 eV on average, or 25% of their mean size (HSE06 by 0.12 eV and PBEsol by 0.14 eV), and by 0.6 at most, and had the right sign in 24 of the 25 of 0.2 eV or more. It missed 6 distances between lines of unlike elements by 0.17 eV on average, or 0.06% (HSE06 by 0.16 eV and PBEsol by 0.24 eV), and by 0.3 at most. In a change of those from one species or surface to another it missed by 0.23 eV, or 25% of the changes' mean size. That met our own marks. It had no case like this one, with such a species on this sort of substrate, so these values' errors may be larger. On the molecules by which we chose the PAW files, r²SCAN's shifts differed on average from those of all-electron PySCF, whose whole core relaxes, by 0.18 eV for Si (7%; 6 molecules; 0.11 eV in the final-state part alone), 0.04 eV for N (1%; 8 molecules; 0.02 eV in the final-state part alone) and 0.05 eV for C (1%; 10 molecules; 0.03 eV in the final-state part alone). In tests on a few insulators and semiconductors, a line moved by 0.03 eV on average and 0.16 at most with the holes twice as far apart, at the same coverage (21 holes, in PBEsol); by 0.03 eV on average and 0.10 at most with a thicker slab (9 holes, in PBEsol); by 0.01 eV on average and 0.08 at most with a finer k-mesh (15 holes, in PBEsol); by 0.03 eV on average and 0.13 at most with a cutoff of 600 eV and exact projectors (9 holes, in r²SCAN). No shift of a surface species from a free molecule was checked against measurements, and such a one also has the error of the face's vacuum level. The lines are for this coverage, and include the field of the species in the other cells. In three PBEsol tests outside metals, a quarter of the coverage moved a line by 0.14 to 0.37 eV, or 14 to 27% of the species' change to the vacuum level. A line also depends on its structure: bonds 0.02 Å shorter moved one molecule's Hf 4f by 0.22 eV.", "substrate": {"about": "Its own lines are of a hole on one atom near the clean slab's middle, which is only 4 Å under its outermost atoms, moved by their initial-state shifts to the mean of that element's atoms there.", "binding_energy_eV": {"Si 2p3/2": {"r²SCAN": 104.24, "HSE06": 104.29, "PBEsol": 104.34}}, "standard_deviation_of_those_atoms'_levels_in_r²SCAN_eV": {"Si": 0.17}, "electronic_permittivity_in_the_slab's_middle_in_r²SCAN": 12.6, "change_of_the_vacuum_level_from_the_clean_face's_in_r²SCAN_eV": -0.74}, "lines": [{"line": "Si 2p3/2", "atom": "Si1", "which_is": "Si in C3H9Si, bonded to 3 C, and to Si of the surface", "atoms_like_it_with_itself": 1, "bond_lengths_ang": {"C": [1.87, 1.88, 1.88], "surface Si": [2.36]}, "height_over_the_clean_face's_outermost_heavy_atom_ang": 1.9, "binding_energy_eV": {"r²SCAN": 104.94, "HSE06": 104.94, "PBEsol": 104.93}, "shifts": [{"from": "the substrate's own line", "eV": {"r²SCAN": 0.69, "HSE06": 0.65, "PBEsol": 0.59}, "initial-state_part_in_r²SCAN_eV": -0.34, "final-state_part_in_r²SCAN_eV": 1.03}, {"from": "free SiMe3(NMe2)'s Si bonded to N and 3 C", "eV": {"r²SCAN": -0.92, "HSE06": -0.93, "PBEsol": -0.93}, "initial-state_part_in_r²SCAN_eV": 1.09, "final-state_part_in_r²SCAN_eV": -2.01}], "in_r²SCAN": {"bader_charge_without_and_with_the_hole_e": [2.28, 1.0], "species'_gain_of_bader_electrons_with_the_hole": 0.96, "correction_for_the_hole's_images_already_included_eV": 2.8}}, {"line": "N 1s", "atom": "N2", "which_is": "N in C2H6N, bonded to 2 C, and to Si of the surface", "atoms_like_it_with_itself": 1, "bond_lengths_ang": {"C": [1.45, 1.45], "surface Si": [1.73]}, "height_over_the_clean_face's_outermost_heavy_atom_ang": 1.4, "binding_energy_eV": {"r²SCAN": 403.09, "HSE06": 403.06, "PBEsol": 403.19}, "shifts": [{"from": "free SiMe3(NMe2)'s N bonded to 2 C and Si", "eV": {"r²SCAN": -0.64, "HSE06": -0.7, "PBEsol": -0.69}, "initial-state_part_in_r²SCAN_eV": 1.35, "final-state_part_in_r²SCAN_eV": -1.99}], "in_r²SCAN": {"bader_charge_without_and_with_the_hole_e": [-1.57, -1.35], "species'_gain_of_bader_electrons_with_the_hole": 0.17, "correction_for_the_hole's_images_already_included_eV": 2.7}}, {"line": "C 1s", "atom": "C3", "which_is": "C in C3H9Si, bonded to 3 H and Si", "atoms_like_it_with_itself": 3, "bond_lengths_ang": {"H": [1.09, 1.09, 1.09], "Si": [1.88]}, "height_over_the_clean_face's_outermost_heavy_atom_ang": 2.7, "binding_energy_eV": {"r²SCAN": 289.24, "HSE06": 289.24, "PBEsol": 289.22}, "shifts": [{"from": "free SiMe3(NMe2)'s C bonded to 3 H and Si", "eV": {"r²SCAN": -0.43, "HSE06": -0.45, "PBEsol": -0.52}, "initial-state_part_in_r²SCAN_eV": 1.11, "final-state_part_in_r²SCAN_eV": -1.54}], "in_r²SCAN": {"bader_charge_without_and_with_the_hole_e": [-0.72, -1.4], "species'_gain_of_bader_electrons_with_the_hole": 0.52, "range_of_the_like_atoms'_initial-state_shifts_from_this_one_eV": [-0.06, 0.01], "correction_for_the_hole's_images_already_included_eV": 2.98}}, {"line": "C 1s", "atom": "C4", "which_is": "C in C2H6N, bonded to 3 H and N", "atoms_like_it_with_itself": 2, "bond_lengths_ang": {"H": [1.09, 1.1, 1.1], "N": [1.45]}, "height_over_the_clean_face's_outermost_heavy_atom_ang": 1.8, "binding_energy_eV": {"r²SCAN": 290.25, "HSE06": 290.22, "PBEsol": 290.18}, "shifts": [{"from": "free SiMe3(NMe2)'s C bonded to 3 H and N", "eV": {"r²SCAN": -0.92, "HSE06": -0.95, "PBEsol": -0.97}, "initial-state_part_in_r²SCAN_eV": 0.85, "final-state_part_in_r²SCAN_eV": -1.77}], "in_r²SCAN": {"bader_charge_without_and_with_the_hole_e": [0.37, -0.76], "species'_gain_of_bader_electrons_with_the_hole": 0.13, "range_of_the_like_atoms'_initial-state_shifts_from_this_one_eV": [0.0, 0.13], "correction_for_the_hole's_images_already_included_eV": 2.76}}, {"line": "Si 2p3/2", "atom": "Si5", "which_is": "surface Si bonded to 3 Si, and to Si of the species", "atoms_like_it_with_itself": 1, "bond_lengths_ang": {"Si": [2.36, 2.37, 2.44], "species Si": [2.36]}, "height_over_the_clean_face's_outermost_heavy_atom_ang": -0.2, "binding_energy_eV": {"r²SCAN": 104.17, "HSE06": 104.25, "PBEsol": 104.28}, "shifts": [{"from": "the substrate's own line", "eV": {"r²SCAN": -0.07, "HSE06": -0.04, "PBEsol": -0.06}, "initial-state_part_in_r²SCAN_eV": -0.16, "final-state_part_in_r²SCAN_eV": 0.09}], "in_r²SCAN": {"bader_charge_without_and_with_the_hole_e": [0.01, -1.44], "correction_for_the_hole's_images_already_included_eV": 2.49}}, {"line": "Si 2p3/2", "atom": "Si6", "which_is": "surface Si bonded to 3 Si, and to N of the species", "atoms_like_it_with_itself": 1, "bond_lengths_ang": {"Si": [2.36, 2.39, 2.44], "species N": [1.73]}, "height_over_the_clean_face's_outermost_heavy_atom_ang": -0.2, "binding_energy_eV": {"r²SCAN": 104.69, "HSE06": 104.74, "PBEsol": 104.73}, "shifts": [{"from": "the substrate's own line", "eV": {"r²SCAN": 0.44, "HSE06": 0.45, "PBEsol": 0.39}, "initial-state_part_in_r²SCAN_eV": 0.16, "final-state_part_in_r²SCAN_eV": 0.28}], "in_r²SCAN": {"bader_charge_without_and_with_the_hole_e": [0.93, -0.23], "correction_for_the_hole's_images_already_included_eV": 2.47}}], "agreement_of_the_functionals": {"shifts_whose_sign_they_agree_on": 6, "shifts_whose_sign_they_disagree_on": 0, "other_shifts_within_0.1_eV_of_zero_in_one_or_more": 1, "their_mean_span": "0.06 eV, or 10% of the shifts' mean size"}, "clean_face's_top_atoms'_binding_energies_in_r²SCAN_eV": ["Si bonded to 3 Si, 0.0 Å deep: 103.74", "Si bonded to 4 Si, 1.5 Å deep: 104.27", "Si bonded to 3 Si, 0.7 Å deep: 104.46"], "structure": {"about": "In Å, with z along the outward normal. The atoms with lines are numbered, and the rest of the species and the slab's nearest atoms follow.", "cell_ang": [[10.872, 0.0, 0.0], [0.0, 10.872, 0.0], [0.0, 0.0, 24.0]], "atoms": ["Si1 0.00 0.00 0.00", "N2 2.84 -3.01 -0.49", "C3 1.22 1.19 0.79", "C4 3.13 -4.38 -0.13", "Si5 0.80 -0.75 -2.09", "Si6 2.49 -2.51 -2.10", "H 2.20 0.75 0.98", "H 1.36 2.06 0.14", "H 0.81 1.55 1.74", "C -1.59 0.95 -0.30", "H -1.39 1.79 -0.98", "H -1.98 1.36 0.63", "H -2.37 0.33 -0.75", "C -0.33 -1.50 1.07", "H -1.12 -2.12 0.63", "H -0.66 -1.20 2.07", "H 0.56 -2.13 1.17", "C 3.37 -2.06 0.47", "H 3.13 -1.04 0.18", "H 4.46 -2.13 0.57", "H 2.94 -2.24 1.47", "H 2.74 -5.08 -0.87", "H 2.67 -4.63 0.84", "H 4.22 -4.57 -0.04", "Si 1.65 1.03 -3.39", "Si 1.48 -4.25 -3.34", "Si -0.99 -1.61 -3.37", "Si 4.26 -1.48 -3.33", "Si -3.17 -7.68 -2.63", "Si -4.72 -6.12 -1.87", "Si -0.18 -5.22 -1.92", "Si -3.98 -9.73 -3.37", "Si -5.62 -10.67 -1.95", "Si -1.11 -6.87 -3.36", "Si 0.27 -2.95 -4.88", "Si 2.98 -0.26 -4.87", "Si -6.39 -7.00 -3.33"]}, "run_times": ["the ground state of a slab in VASP, in PBEsol and then r²SCAN, with its answer to a field (94 atoms): 511 s on 16 vCPUs (AMD EPYC).", "the ground state of a slab in VASP, in PBEsol and then r²SCAN and then HSE06 (94 atoms): 649 s on 16 vCPUs (AMD EPYC).", "a core hole of a slab in VASP, in PBEsol and then r²SCAN, 6 runs (94 atoms): 189 to 336 s each on 16 vCPUs (AMD EPYC, Intel Xeon).", "a core hole of a slab in VASP, in PBEsol and then r²SCAN and then HSE06, 6 runs (94 atoms): 301 to 654 s each on 16 vCPUs (AMD EPYC, Intel Xeon)."]}